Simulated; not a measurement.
{"formula": "CuFeBr2Cl2", "space_group": "P1", "property": "effective masses", "method": {"name": "r²SCAN+U+rVV10 without spin–orbit coupling or phonons, as the bare bands' conductivity masses, averaged over each edge's carriers at 300 K", "program": "The DFT code and BoltzTraP2 26.3.1"}, "notes": ["A carrier's mass is the harmonic mean over directions.", "The distance to the next band is the least at one k-point, among the states within 0.1 eV of the edge.", "The moments are held in their order, which a real crystal may have lost at 300 K. Another order, even of nearly the same energy, can halve or double a heavy mass.", "Values are capped at 50 mₑ. A heavier mass is only rough, and the interpolation's noise can make it far too light.", "These masses can depend strongly on the U, and with the same U two codes differed by a quarter in one of our tests. Real carriers in such a crystal may hop as small polarons, which are left out.", "The remaining notes are on the crystal's structure and ground state.", "r²SCAN binds monovalent Cu in halides too weakly against divalent Cu and the metal, by 0.3 to 0.5 eV for each Cu atom in our tests against measurement. So it makes the real CuCl, CuBr and CuI unstable, and halides with less Cu too stable.", "In our tests on five chlorides and bromides, the gap in r²SCAN with a U was up to 1.5 eV too narrow.", "r²SCAN+U+rVV10 can choose the wrong magnetic order, or give one to a crystal that really has none."], "caution": "Some of these results are doubtful; see the notes after them.", "structure": {"cell": {"a": 5.421, "b": 5.423, "c": 6.444, "alpha": 114.19, "beta": 114.29, "gamma": 90.13}, "sites": [["Cu", "1a", 0, 0, 0], ["Fe", "1a", 0.2383, 0.7645, 0.4999], ["Br", "1a", 0.3803, 0.3944, 0.2492], ["Br", "1a", 0.6171, 0.1455, 0.7493], ["Cl", "1a", 0.1272, 0.6439, 0.7477], ["Cl", "1a", 0.8809, 0.8807, 0.2518]], "relaxed_in": "r²SCAN+U+rVV10 (U = 2.5 eV on Fe)", "starting_structure": "a calculated one from the Open Quantum Materials Database"}, "values": {"electron_mass_mₑ": "over 50", "electron_masses_by_direction_mₑ": {"at 18° from [1−10]": "over 50", "at 18° from [110]": "over 50", "normal to the ab plane": "over 50"}, "electron_density_of_states_mass_mₑ": 19, "effective_density_of_conduction_states_at_300_K_per_cm3": 2.1e+21, "distance_to_the_next_conduction_band_of_its_spin_eV": 0.1, "hole_mass_mₑ": 8.5, "hole_masses_by_direction_mₑ": {"at 16° from [110]": 6.8, "at 15° from [1−10]": 7.4, "at 8° from the normal to the ab plane": 14}, "hole_density_of_states_mass_mₑ": 8.2, "effective_density_of_valence_states_at_300_K_per_cm3": 5.9e+20, "distance_to_the_next_valence_band_of_its_spin_eV": 0.01}, "ground_state": {"method": "r²SCAN+U+rVV10", "program": "dft", "energy_above_hull_meV_per_atom": 92, "magnetic_order": "antiferromagnetic"}, "notes_on_the_results": {"notes": ["Electrons: 59 mₑ at 18° from [1−10], 65 at 18° from [110] and 330 normal to the ab plane, with a harmonic mean of 85. Their density-of-states mass, with all bands and valleys, is 18.9 mₑ. At the edge's own wavevector, the next band of its spin lies 0.26 eV higher. Among the states within 0.1 eV of the edge, that vertical distance falls to about 0.10 eV.", "The gap of these bands, 1.13 eV, is well under HSE06's, 2.09, but HSE06 can overstate the gaps of such compounds, so either may be the nearer.", "The magnetic cell is twice as large as the crystal's primitive cell. That folds the bands, so the next band can be the same one, brought from another wavevector."], "on_the_method": {"known_error": "We have no test on magnets or on bands as narrow as its electrons' and holes', whose masses depend strongly on the functional and the U, and whose real carriers often hop as small polarons."}}, "run_times": {"this_property": ["r²SCAN+U+rVV10 single point with band energies, 4 runs (12 atoms, 147 k-points, spin-polarised): from 54 s (bands at 82 k-points) to 2.4 min (bands at 320 k-points) on 16 vCPUs (Intel Xeon), summing to 7.4 min.", "BoltzTraP2, band interpolation and Boltzmann transport (12 atoms, 22 bands, 337 irreducible k-points): 8 s on 4 vCPUs (AMD EPYC).", "Together these used 2.0 vCPU-hours."]}}